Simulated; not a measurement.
{"formula": "Co3Ni12Pt", "space_group": "P4/mmm", "property": "magnetocrystalline anisotropy and orbital moments", "method": {"name": "r²SCAN with spin–orbit coupling, in the projected form, by second variation, summed by tetrahedra, without the spins' canting", "program": "dft", "known_error": "On 20 ferromagnetic metals in our tests, given their measured structures and orders, it had the measured easy direction for 16 and the anisotropy constant within a factor of two for 10, but another order can reverse its sign. r²SCAN has no unique form for spins that can tilt. On 60 random magnets with small cells, in the DFT code but with smearing, older PAW data and coarser k-meshes, the spin–orbit part in its multicollinear form, which we trust less, differed from the projected form's by a median of 21%, and had the other sign for 6."}, "notes": ["With so heavy an element, second variation can be a third off a self-consistent result.", "The anisotropy is for 0 K, and includes the dipolar energy. We haven't tested the orbital moments against measurements.", "An element's sites are numbered as they come in the structure.", "The remaining notes are on the crystal's structure and ground state.", "r²SCAN puts the magnetic metals Cr, Fe and Co too low in energy beside many of their compounds, so one that has been made can seem unstable, most of all where that element is among its competing phases.", "r²SCAN can give a metal moments that are too large, or that the real one lacks, and can choose the wrong order."], "values": {"anisotropy_constant_MJ_per_m3": -0.99, "anisotropy_energy_meV_per_magnetic_atom": -0.072, "easy_plane_at_right_angles_to": "c", "direction_is_clear_of_the_k_point_error": true, "field_that_turns_it_out_of_the_plane_T": 2.5, "spin_magnetisation_T": 1.01, "orbital_moments_μB": {"spins along c": {"Co1": 0.084, "Co2": 0.077, "Ni1": 0.035, "Ni2": 0.006, "Ni3": 0.04, "Ni4": 0.051, "Ni5": 0.049, "Pt": 0.105}, "spins along a": {"Co1": 0.085, "Co2": 0.081, "Ni1": 0.047, "Ni2": 0.041, "Ni3": 0.053, "Ni4": 0.052, "Ni5": 0.043, "Pt": 0.107}}}, "structure": {"cell": {"a": 3.568, "c": 13.775}, "sites": [["Co", "1a", 0, 0, 0], ["Co", "2g", 0, 0, 0.2448], ["Ni", "1c", 0.5, 0.5, 0], ["Ni", "1d", 0.5, 0.5, 0.5], ["Ni", "2h", 0.5, 0.5, 0.2447], ["Ni", "4i", 0, 0.5, 0.1222], ["Ni", "4i", 0, 0.5, 0.3657], ["Pt", "1b", 0, 0, 0.5]], "relaxed_in": "r²SCAN", "starting_structure": "a calculated one from the Alexandria database"}, "ground_state": {"method": "r²SCAN", "program": "dft", "energy_above_hull_meV_per_atom": 22, "magnetic_order": "ferromagnetic"}, "notes_on_the_results": {"notes": ["Spin–orbit coupling is added to the collinear state by second variation. In r²SCAN the spin moments within atomic spheres are Co1 2.06, Co2 2.06, Ni1 0.70, Ni2 0.78, Ni3 0.78, Ni4 0.84, Ni5 0.85, Pt 0.30 μB. The magnetic atoms are taken to be those of Co1, Co2, Ni1, Ni2, Ni3, Ni4 and Ni5.", "The spins lie in the plane at right angles to c. Along c they cost 0.072 meV per magnetic atom more, so K = −0.99 MJ/m³, to within about 0.07 from the k-points and how they are summed.", "In meV per magnetic atom, the energy along a less that along c is made of −0.075 from spin–orbit coupling in second variation with smearing, +0.004 from removing the smearing and −0.001 from the dipolar fields between the atoms (without a sample's shape). Half the change in each element's spin–orbit energy is Co +0.010, Ni −0.088, Pt −0.026. That splits what two elements cause together equally between them, and would add up to the first part if second order were exact. Here the shares add up to −0.104, which is far from it, so they are at best a rough guide to which element causes the anisotropy.", "Orbital moments are means over a site's atoms, projected on orthogonalised (Löwdin) atomic orbitals, in second variation, and positive where parallel to the atom's spin.", "As a magnet it has no easy axis, and so no magnetic hardness.", "The dipolar part is summed over the spin density of the run without spin–orbit coupling. It leaves out each atom's field on itself, taking an atom to be all the points that lie nearest to it.", "In its projected form, r²SCAN sees the spin density only along the direction that is being tested, so a tilt of the spins away from that direction has no exchange field. Symmetry lets the spins cant when they lie along some of these directions. The projected form leaves out the energy of that canting, which can exceed the whole anisotropy, and reverse its sign.", "The finest k-mesh has 2,904 points. The directions' energies are summed on it by tetrahedra, which have no smearing but converge more slowly with the k-mesh. The density, the spin and orbital moments and the elements' shares have a Gaussian smearing of 0.1 eV. The PAW data and the cutoff, of 627 eV, are the defaults of the DFT code."]}, "run_times": {"this_property": ["r²SCAN single point (16 atoms, 363 k-points, spin-polarised): 2.9 min on 8 vCPUs (Intel Xeon).", "NumPy and SciPy, dipolar sum over the spin density: 16 s on 8 vCPUs (Intel Xeon).", "r²SCAN single point with force-theorem magnetic anisotropy, continued from the converged state (16 atoms, 363 k-points, 2,904-point k-mesh for the non-self-consistent bands, spin-polarised): 16 min on 8 vCPUs (Intel Xeon).", "Together these used 2.5 vCPU-hours."]}}